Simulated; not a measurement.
{"formula": "K3CrO4", "space_group": "Fmm2", "property": "relaxed structure and formation energy", "method": {"name": "r²SCAN+U (U = 1 eV on Cr)", "program": "dft", "known_error": "On oxides and halides with a U in our tests, it missed measured formation enthalpies by 0.03 eV per atom and volumes by 1% on average. Its competing phases and elements may have used one too. Put on one zero, their energies agreed within 0.13 meV per atom in nine of ten, but about one magnetic run in fifty ended in another state."}, "notes": ["A learned potential took the relaxation's first steps, and DFT finished it. No distortion of lower symmetry was looked for, except any that an order of spins or orbitals brings, so the crystal may be unstable against one.", "The hull is built from a list of measured and predicted phases of these elements, in the same method. Most of those were relaxed by a learned potential and then loosely by DFT, which in a few left the potential's cell as it was.", "The energies of the metals with a U, and of O₂, F₂ and Cl₂, each have a shift that is fitted to measured formation enthalpies.", "A label such as K1 counts that element's sites, in the structure's order.", "The formation energy is relative to bcc K, Cr's fitted energy and O₂'s fitted energy.", "Its gap is called direct or indirect in the zone of the magnetic cell, which is twice as large as the crystal's primitive cell and folds its bands.", "r²SCAN+U can choose the wrong magnetic order, or give one to a crystal that really has none."], "caution": "Some of these results are doubtful; see the notes after them.", "values": {"formation_energy_eV_per_atom": -1.959, "energy_above_hull_meV_per_atom": 43, "band_gap_eV": 0.71, "gap_is_direct": false, "least_direct_gap_eV": 0.85, "density_g_per_cm3": 2.81, "volume_Å3_per_atom": 17.24, "magnetic_order": "antiferromagnetic", "kind_of_order_is_decided_in_this_method": false, "net_moment_μB_per_formula_unit": 0.0, "dimensions_of_bonding": 3, "is_polar": true, "nearest_neighbours_Å": {"Cr–O": 1.7, "K–O": 2.6}, "neighbours": {"K1": "6 O (2 at 2.77, 2 at 2.82 and 2 at 2.96 Å)", "K2": "6 O (2 at 2.60, 2 at 2.70 and 2 at 2.96 Å)", "Cr": "4 O (2 at 1.70 and 2 at 1.72 Å) [CrO₄ tetrahedron, angles 107 to 121°]", "O1": "1 Cr at 1.72 Å and 5 K (2 at 2.70 and 3 at 2.96 Å)", "O2": "1 Cr at 1.70 Å and 4 K (2 at 2.60, 1 at 2.77 and 1 at 2.82 Å)"}, "shortest_distances_of_other_pairs_Å": {"K–K": 3.39, "K–Cr": 3.4}, "lowest_mixture_of_other_formulas": [{"formula": "K4CrO4", "space_group": "P-1", "share_of_atoms": 0.562, "formation_energy_eV_per_atom": -1.855, "structure_is_from": "the Materials Project"}, {"formula": "K2CrO4", "space_group": "Pnma", "share_of_atoms": 0.438, "formation_energy_eV_per_atom": -2.085, "structure_is_from": "the Materials Project"}], "energy_above_that_mixture_meV_per_atom": -3}, "structure": {"cell": {"a": 8.024, "b": 10.095, "c": 6.81}, "sites": [["K", "4a", 0, 0, 0], ["K", "8b", 0.25, 0.25, 0.156], ["Cr", "4a", 0, 0, 0.4997], ["O", "8c", 0, 0.1479, 0.3751], ["O", "8d", 0.1714, 0, 0.6464]], "relaxed_in": "r²SCAN+U (U = 1 eV on Cr)", "before_relaxation": {"source": "a calculated one from the Materials Project", "space_group": "I-42m", "cell": {"a": 6.144, "c": 8.509}, "sites": [["K", "2a", 0, 0, 0], ["K", "4d", 0, 0.5, 0.25], ["Cr", "2b", 0, 0, 0.5], ["O", "8i", 0.1689, 0.1689, 0.3916]]}}, "notes_on_the_results": {"notes": ["The lowest orders that were compared lie within 1 meV per magnetic atom of each other, so in this method the crystal would order only below about 10 K, if at all, unless other pairs of spins couple more strongly.", "The crystal's relaxation began in space group I-42m with 8 atoms in the primitive cell, and didn't keep that symmetry.", "The crystal lies 43 meV per atom above another structure of this formula, one from Alexandria in space group Pnma. That structure has a formation energy of −2.002 eV per atom and 17.0 Å³ per atom, and is listed with 32 atoms in its primitive cell. On its own mesh of k-points, that structure's gap is 0.6 eV in r²SCAN+U (a full calculation may find another magnetic order, and a gap that differs by about 1 eV).", "Another structure of this formula, one from the Materials Project in space group I-42m, lies 18 meV per atom above the crystal.", "The magnetic order is undecided, since the lowest states are too close to rank with confidence.", "The pattern of the opposed spins is in doubt, since the order that was lowest in rougher runs seems to lack a change of structure by which the ground state gained. The gap depends on the order: in r²SCAN+U and on the same k-points, another state, with a net moment of 1.0 μB per formula unit, has a gap that is 0.24 eV narrower.", "Occupations of the d shells' natural orbitals, out of 1 for each spin, with U = 1 eV on Cr: Cr, majority 0.97, 0.44, 0.42, 0.40, 0.39 and minority 0.39, 0.37 × 2, 0.34, 0.27.", "The electrons with a U may settle in several states, and this is the lowest that a search found in this cell.", "In our tests on oxides of tetravalent or pentavalent Cr, so narrow a gap in r²SCAN with a U was typically a quarter of HSE06's. So it may be several times too narrow, though the only one that we could set against measurement was too wide."]}, "run_times": {"relaxation_and_ground_state": ["r²SCAN+U single point, 29 runs: from 7 s (8 atoms, 5×5×5 k-mesh, light settings) to 60 s (8 atoms, 288 k-points, spin-polarised) on 4 vCPUs (AMD EPYC), summing to 10 min.", "r²SCAN+U single point, 13 runs (spin-polarised): from 11 s (16 atoms, 108 k-points, light settings) to 30 s (16 atoms, 144 k-points) on 16 vCPUs (AMD EPYC), summing to 3.6 min.", "r²SCAN+U search for the lowest filling of the orbitals, 3 runs (spin-polarised, light settings): from 14 s (8 atoms, 16 k-points) to 37 s (8 atoms, 3×3×3 k-mesh) on 4 vCPUs (AMD EPYC), summing to 72 s.", "r²SCAN+U relaxation, 2 runs (8 atoms, 5×5×5 k-mesh, spin-polarised): 16 s (2 steps) and 33 s (9 steps) on 4 vCPUs (AMD EPYC).", "r²SCAN+U relaxation, 3 runs (spin-polarised): from 12 s (16 atoms, 72 k-points, 2 steps) to 28 s (16 atoms, 72 k-points, 12 steps) on 16 vCPUs (AMD EPYC), summing to 52 s.", "r²SCAN+U single point with band energies, 2 runs (16 atoms, 144 k-points, spin-polarised): 20 s (bands at 35 k-points) and 49 s (bands at 110 k-points) on 16 vCPUs (AMD EPYC).", "Together these used 2.3 vCPU-hours."]}}